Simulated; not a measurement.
{"formula": "CaPt2Sb2", "space_group": "P2_1/m", "property": "Mössbauer parameters", "of": {"nucleus": "121Sb"}, "method": {"name": "r²SCAN", "program": "dft", "known_error": "In our tests its isomer shifts missed 16 measured ones by 0.5 mm/s on average, and its quadrupole couplings missed 83 measured ones of various elements, three of them Sb's, by 10% in the median."}, "notes": ["The parameters are for atoms at rest. Velocities are for the γ ray of 37.13 keV. The coupling is eQVzz, for the ground level's tabulated quadrupole moment Q of −543 mb (Stone, IAEA, INDC(NDS)-0833, 2021). A site's number counts its element's sites in the structure's order.", "The isomer shift is against InSb, from the density at the nucleus by a straight line that is fitted to the measured shifts of 16 sites. In our tests that line put InSb itself at +0.47 mm/s, and not at zero. How well it ranks similar crystals hasn't been tested.", "Spin–orbit coupling is left out, which can move the gradients at and beside Pt and Sb. In our tests it moved some heavy elements' by next to nothing, and Bi's in Bi₂Se₃ by over half."], "values": {"sites": {"Sb1": {"isomer_shift_mm_per_s": 1.37, "quadrupole_coupling_mm_per_s": -3.26, "Vzz_1e21_V_per_m2": 7.44, "asymmetry": 0.15, "Vzz_axis": "at 54° to its shortest bond (to Pt)"}, "Sb2": {"isomer_shift_mm_per_s": -0.32, "quadrupole_coupling_mm_per_s": 6.39, "Vzz_1e21_V_per_m2": -14.6, "asymmetry": 0.48, "Vzz_axis": "at 58° to its shortest bond (to Pt)"}}, "mean_isomer_shift_mm_per_s": 0.52}, "structure": {"cell": {"a": 4.924, "b": 4.533, "c": 10.27, "beta": 97.18}, "sites": [["Ca", "2e", 0.2226, 0.25, 0.2646], ["Pt", "2e", 0.2152, 0.25, 0.8751], ["Pt", "2e", 0.68, 0.25, 0.5002], ["Sb", "2e", 0.2049, 0.25, 0.6192], ["Sb", "2e", 0.7429, 0.25, 0.9843]], "relaxed_in": "r²SCAN", "starting_structure": "a calculated one from the Alexandria database"}, "ground_state": {"method": "r²SCAN", "program": "dft", "energy_above_hull_meV_per_atom": 68, "magnetic_order": "none"}, "notes_on_the_results": {"notes": ["By Löwdin's projections, Sb1's valence shell holds 1.62 s and 3.53 p electrons, of which the p orbital along the axis of Vzz holds 1.13 electrons, and the two across it 1.20 each on average; Sb2's valence shell holds 1.69 s and 3.43 p electrons, of which the p orbital along the axis of Vzz holds 1.28 electrons, and the two across it 1.07 each on average. These counts move charge from anions to cations, so they compare only between sites with like neighbours, and to about 0.03 electron. In our tests such counts followed large changes of a gradient, but not always those of about 10%. In a few test crystals an s electron was worth about −19 mm/s of shift, and a p electron +1."]}, "run_times": {"this_property": ["r²SCAN single point with electric field gradients, 2 runs (10 atoms): 23 s (770 k-points) and 42 s (1,764 k-points) on 16 vCPUs (AMD EPYC).", "r²SCAN single point (10 atoms, 420 k-points): 22 s on 16 vCPUs (AMD EPYC).", "Together these used 23 vCPU-minutes."]}}